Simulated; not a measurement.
{"formula": "K2Sc2Sb2S", "space_group": "I4/mmm", "property": "relaxed structure and formation energy", "method": {"name": "r²SCAN+rVV10", "program": "dft"}, "notes": ["A learned potential took the relaxation's first steps, and DFT finished it. No distortion of lower symmetry was looked for, except any that an order of spins or orbitals brings, so the crystal may be unstable against one.", "The values with spin–orbit coupling rest on a further run, with no atom moved. All the others leave it out.", "The hull is built from a list of measured and predicted phases of these elements, in the same method. Most of those were relaxed by a learned potential and then loosely by DFT, which in a few left the potential's cell as it was.", "In our tests the cohesive energies of 22 transition metals missed by 0.4 eV per atom on average, and a compound carries its elements' errors in proportion.", "The states at the Fermi level are averaged over about 0.1 eV.", "Our list of phases has no other structure of this formula, so none was compared."], "values": {"formation_energy_eV_per_atom": -1.241, "energy_above_hull_meV_per_atom": 0, "cohesive_energy_eV_per_atom": 3.95, "band_gap_eV": 0.0, "states_at_fermi_level_per_eV_per_atom": 0.18, "unenhanced_sommerfeld_coefficient_mJ_per_K2_per_mol_of_atoms": 0.41, "density_g_per_cm3": 3.51, "volume_Å3_per_atom": 30.02, "magnetic_order": "none", "formation_energy_with_spin_orbit_eV_per_atom": -1.243, "band_gap_with_spin_orbit_eV": 0.0, "states_at_fermi_level_with_spin_orbit_per_eV_per_atom": 0.17, "dimensions_of_bonding": 3, "is_polar": false, "nearest_neighbours_Å": {"Sc–S": 2.45, "Sc–Sb": 3.11, "K–S": 3.17}, "neighbours": {"K": "1 S at 3.17 Å and 5 Sb (1 at 3.67 and 4 at 3.68 Å)", "Sc": "2 S at 2.45 Å (180° apart), 4 Sb at 3.11 Å and 4 Sc at 3.46 Å", "Sb": "4 Sc at 3.11 Å and 5 K (1 at 3.67 and 4 at 3.68 Å)", "S": "4 Sc at 2.45 Å and 2 K at 3.17 Å [SSc₄K₂ octahedron]"}, "shortest_distances_of_other_pairs_Å": {"Sb–Sb": 3.83}, "lowest_mixture_of_other_formulas": [{"formula": "K3ScSb2", "space_group": "Ibam", "share_of_atoms": 0.429, "formation_energy_eV_per_atom": -0.77, "structure_is_from": "Alexandria"}, {"formula": "ScSb", "space_group": "Fm-3m", "share_of_atoms": 0.286, "formation_energy_eV_per_atom": -1.13, "structure_is_from": "the Materials Project"}, {"formula": "KScS2", "space_group": "R-3m", "share_of_atoms": 0.286, "formation_energy_eV_per_atom": -2.056}], "energy_above_that_mixture_meV_per_atom": -1}, "structure": {"cell": {"a": 4.899, "c": 17.511}, "sites": [["K", "4e", 0, 0, 0.181], ["Sc", "4c", 0, 0.5, 0], ["Sb", "4e", 0, 0, 0.3905], ["S", "2a", 0, 0, 0]], "relaxed_in": "r²SCAN+rVV10", "before_relaxation": {"source": "a calculated one from the Alexandria database", "space_group": "I4/mmm", "cell": {"a": 4.931, "c": 17.742}, "sites": [["K", "4e", 0, 0, 0.1807], ["Sc", "4c", 0, 0.5, 0], ["Sb", "4e", 0, 0, 0.3916], ["S", "2a", 0, 0, 0]]}}, "notes_on_the_results": {"notes": ["The formation energy is relative to bcc K, hcp Sc (ferromagnetic in r²SCAN+rVV10, unlike the real metal; the moments lower that metal by about 40 meV per Sc atom), rhombohedral Sb and orthorhombic S₈.", "The relaxed crystal is itself among the listed phases, one from Alexandria.", "No moments survive from a start with parallel spins.", "It has no gap, as the valence and conduction bands overlap, by at least 0.47 eV.", "With spin–orbit coupling it has no gap, as the valence and conduction bands overlap by at least 0.22 eV. Without it there is none, as they overlap by at least 0.47 eV. The two overlaps come from different k-points, so a change in them needn't all be the coupling's."], "on_the_method": {"known_error": "On compounds with a large volume per atom in our tests, it missed measured formation enthalpies by 0.06 eV per atom and volumes by 1.7% on average. Its competing phases and elements may have used any of our builds. Put on one zero, their energies agreed within 0.13 meV per atom in nine of ten, but about one magnetic run in fifty ended in another state."}}, "run_times": {"relaxation_and_ground_state": ["The learned potential PET-MAD, first guess at the structure, which DFT may not use (7 atoms): 15 s on 4 vCPUs (AMD EPYC).", "r²SCAN+rVV10 single point, 4 runs (7 atoms): from 4 s (147 k-points, light settings) to 26 s (392 k-points) on 4 vCPUs, summing to 58 s.", "r²SCAN+rVV10 relaxation (7 atoms, 243 k-points, 5 steps): 8 s on 16 vCPUs (Intel Xeon).", "r²SCAN+rVV10 single point with band energies, 2 runs (7 atoms, 243 k-points): 6 s (bands at 127 k-points) and 6 s (bands at 347 k-points) on 16 vCPUs (AMD EPYC).", "r²SCAN+rVV10 single point with band energies, 2 runs (7 atoms, 243 k-points): 22 s (bands at 30 k-points) and 27 s (bands at 44 k-points) on 4 vCPUs (Intel Xeon).", "r²SCAN+rVV10 single point with density of states (7 atoms, 147 k-points, 1,176-point k-mesh for the density of states): 6 s on 16 vCPUs (AMD EPYC).", "r²SCAN+rVV10+SOC single point with density of states (7 atoms, 147 k-points, 1,176-point k-mesh for the density of states): 10 s on 16 vCPUs (AMD EPYC).", "r²SCAN+rVV10+SOC single point with band energies (7 atoms, 147 k-points, bands at 11 k-points): 6 s on 16 vCPUs (AMD EPYC).", "Together these used 19 vCPU-minutes."]}}